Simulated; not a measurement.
{"step": "SiF* + H* → HF* + Si*", "face": "Pt(111)", "about": "Part of a network of reactions for the thermal atomic layer deposition of Pt on itself. The slab was cut from the crystal at rev-vdW-DF2's lattice (a = 3.954 Å), and is 6.8 Å thick, with its lowest 50% of atoms held. In rev-vdW-DF2's tests of this slab with Cl, CO and an adatom, a finer k-mesh than the energies' moved an energy of adsorption by up to 0.02 eV (1.5%), a wider cell (where the site was the same) by 0.03 eV (1.7%), and more held layers by 0.04 eV (2.7%), where the percentages are of those energies' mean size.", "method": "Plane-wave PAW DFT in our DFT code. rev-vdW-DF2 made the structures and vibrations, from starts that learned potentials proposed, and r²SCAN+rVV10, optB88-vdW and RPBE are single points on those structures. optB88-vdW is close kin to rev-vdW-DF2, so their agreement shows little, and RPBE has no dispersion, so it binds large fragments too weakly. A star marks what is adsorbed. Each fragment is alone in its cell on a clean face, where a film that grows is crowded and rough. Energies are electronic, with no zero-point energy unless they say so. The slab is Pt76, with its lowest 38 atoms held, in a cell of 1.29 nm² by 22.5 Å, with a dipole correction. Its k-mesh is 2×2 shifted for structures and 3×3 shifted for energies, which are extrapolated from a Gaussian smearing of 0.2 eV. Each energy had a search for lower electronic states. rev-vdW-DF2's also tested for a magnet, and the other methods have spin only where it found one. Wavenumbers are with the slab held still, so by the reduced mass the stretch of a bond to one of its atoms is too low, by up to about half where that atom is much the lighter. Reactants and products are each at their lowest found, and apart, from runs that aren't among those timed here. Atoms count as bonded within 1.22 times the sum of their covalent radii plus 0.1 Å, and hollows of different stacking aren't told apart.", "search": "The learned potential PET-MAD began 18 scans and 40 guesses with the bonds half made, and refined the lowest, which it also tried at 24 other places. Another learned potential climbed from 32 copies of the lowest tops. DFT tried 3 of the lowest paths, and a lower one may exist. Moves between sites and conformers are taken to be faster than the step. One calculator jumped between all these structures, which is the likely cause of any warning on its trajectory's energy.", "known_errors": ["Against 15 barriers of small molecules on Ru, Rh, Ir and NiAl, derived from measurements (three are those of functionals that match molecular beams, one of them RPBE), the mean absolute error was 0.41 eV (46% of the mean size) in rev-vdW-DF2, 0.50 (55%) in r²SCAN+rVV10, 0.35 (39%) in optB88-vdW and 0.16 (18%) in RPBE. On average rev-vdW-DF2 put the 7 from the gas 0.56 eV (77%) too low, the 5 splittings on the surface 0.29 eV (31%) too low and the 3 recombinations 0.28 eV (22%) too high. In rev-vdW-DF2, 29 differences between them of over 0.2 eV (0.87 on average) were 58% off, and 86% had the right sign. So rev-vdW-DF2 missed our pass mark (0.2 eV and 25%, with differences under 50% off and 85% right in sign). RPBE met it. Trends between faces are barely tested. No measured case had a halogen, a precursor or a large ligand, or was on Mo or a silicide.", "A random 162 steps were searched again on PET-MAD alone, about three times as hard and from another seed. In rev-vdW-DF2 its top was over 0.1 eV lower (about 14% of a typical barrier) in 24, and that much higher in 11. Only 10 of the lower ones were converged saddles that lead to the products, and those were at most 0.5 eV lower.", "As a test of the program alone, VASP made r²SCAN+rVV10 single points on the same structures for 1099 steps of smaller fragments without spin. Its barriers differed from our DFT code's by a mean 0.004 eV (0.6% of their mean size), and by at most 0.03."], "outcome": "The top is a saddle that was converged on DFT's forces, with a negative curvature along its mode. DFT relaxations from its two sides gave the structures before and after it. Those could stop at 0.05 eV/Å, so either may be a shelf and no true minimum.", "top_above_the_reactants_eV": {"rev-vdW-DF2": 2.1, "r²SCAN+rVV10": 2.46, "optB88-vdW": 2.07, "RPBE": 2.13, "range": "0.39 eV, 18% of their mean size (0.39 eV without RPBE)"}, "reaction_energy_eV": {"rev-vdW-DF2": 1.97, "r²SCAN+rVV10": 2.29, "optB88-vdW": 1.92, "RPBE": 1.81, "range": "0.48 eV, 24% of their mean size (0.37 eV without RPBE)", "signs": "agree"}, "rates": {"about": "By transition-state theory, at kT/h over the highest in free energy of the top and the two sides, with no tunnelling, diffusion or count of equivalent paths. Where two fragments meet, a constant is per site, and is to be multiplied by both coverages. The adsorbate's atoms vibrate harmonically on a rigid slab, with imaginary modes and those under 50 cm⁻¹ raised to that, which understates the entropy of what is loosely bound.", "°C": [200, 300, 400], "forward": {"rev-vdW-DF2_zero_point_change_to_the_top_eV": -0.04, "rev-vdW-DF2_prefactor_over_the_top_at_300_°C_per_s": "9.3e+12", "log10_rate_constant_per_s": {"rev-vdW-DF2": [-9.0, -5.2, -2.4], "r²SCAN+rVV10": [-12.9, -8.4, -5.2], "optB88-vdW": [-8.7, -4.9, -2.2], "RPBE": [-9.4, -5.5, -2.7], "range": [4.2, 3.5, 3.0], "range_without_RPBE": [4.2, 3.5, 3.0]}}, "backward": {"rev-vdW-DF2_zero_point_change_to_the_top_eV": -0.08, "rev-vdW-DF2_prefactor_over_the_top_at_300_°C_per_s": "4.8e+10", "log10_rate_constant_per_s": {"rev-vdW-DF2": [10.2, 10.2, 10.2], "r²SCAN+rVV10": [9.8, 9.8, 9.9], "optB88-vdW": [9.9, 10.0, 10.0], "RPBE": [8.2, 8.5, 8.8], "range": [2.0, 1.7, 1.4], "range_without_RPBE": [0.4, 0.4, 0.3]}}}, "in_rev-vdW-DF2": {"apart": {"SiF*": "Si to 3 Pt", "H*": "H to 3 Pt", "HF*": "no bond to the slab", "Si*": "Si to 3 Pt"}, "along_the_path": {"before": {"eV_against_the_top_on_the_structures_mesh": -2.03, "parting_F1–Si2_Å": 1.59, "forming_F1–H3_Å": 3.73, "bonded": "Si to 3 Pt; H to 1 Pt"}, "top": {"eV_against_the_top_on_the_structures_mesh": 0.0, "parting_F1–Si2_Å": 2.02, "forming_F1–H3_Å": 1.11, "bonded": "Si to 3 Pt; H to 1 Pt"}, "after": {"eV_against_the_top_on_the_structures_mesh": -0.18, "parting_F1–Si2_Å": 2.92, "forming_F1–H3_Å": 0.95, "bonded": "Si to 3 Pt"}}, "at_the_top": {"bonds_to_the_slab_Å": {"Si2–Pt(s)": [2.31, 2.31, 2.4], "H3–Pt(s)": [1.91]}, "own_bonds_Å": {"F1–Si2": 2.02, "F1–H3": 1.11}, "bader_charge_e": 1.23, "bader_charges_e": {"F1": -0.73, "Si2": 1.46, "H3": 0.51}, "work_function_eV": {"clean": 5.95, "with_it": 5.79}, "d_band_centre_of_the_bonded_atoms_when_clean_eV": -2.18, "largest_move_of_a_slab_atom_Å": 0.13, "wavenumbers_cm-1": "462i 93 141 249 269 316 663 808 1081", "structure_Å": "F1 0.00 0.00 2.76; Si2 0.68 1.56 1.67; H3 -0.28 -0.65 1.91; Pt(s) 1.77 0.35 0.04; Pt(s) -0.96 1.53 0.05; Pt(s) 1.40 3.24 0.11; Pt(s) -0.55 -1.27 0.12"}}, "run_times": ["a search for a fragment's poses with the learned potential PET-MAD (78 atoms): 103 s on 16 vCPUs (AMD EPYC).", "a search for a step's saddles with the learned potential PET-MAD (79 atoms): 1,068 s on 16 vCPUs (Intel Xeon).", "rev-vdW-DF2 search for a saddle and its ends in our DFT code, with the learned potential PET-MAD choosing the steps (79 atoms): 1,778 s on 16 vCPUs (Intel Xeon).", "rev-vdW-DF2 relaxation of a slab in our DFT code (76 atoms): 85 s on 16 vCPUs (Intel Xeon).", "rev-vdW-DF2 single point on a slab in our DFT code, with a search for lower electronic states, 3 runs (76 to 79 atoms): 46 to 482 s each on 16 vCPUs (AMD EPYC, Intel Xeon).", "r²SCAN+rVV10 single point on a slab in our DFT code, with a search for lower electronic states, 2 runs (76 to 79 atoms): 175 to 208 s each on 16 vCPUs (AMD EPYC).", "optB88-vdW single point on a slab in our DFT code, with a search for lower electronic states, 2 runs (76 to 79 atoms): 58 to 71 s each on 16 vCPUs (AMD EPYC).", "RPBE single point on a slab in our DFT code, with a search for lower electronic states, 2 runs (76 to 79 atoms): 53 to 78 s each on 16 vCPUs (AMD EPYC, Intel Xeon).", "searches for saddles and their ends with a learned potential, and not DFT (79 atoms): 29 s on one shared H100.", "rev-vdW-DF2 force constants of an adsorbate by finite differences in our DFT code (79 atoms): 593 s on 16 vCPUs (AMD EPYC)."]}